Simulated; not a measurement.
{"formula": "La2Fe2Ni15", "space_group": "R-3m", "property": "orbital make-up of the electronic states", "method": {"name": "r²SCAN, with Löwdin's projections of the states", "program": "our DFT code", "known_error": "In our tests on 61 crystals, our DFT code and VASP agreed within 0.05 eV on a centre and 1 point on a share nine times in ten, but another choice of orbitals often changes a share by 10 to 60% of itself, and typically moves a centre by 0.1 eV, or by 0.3 for an early metal's d and 0.7 for a metal's p."}, "notes": ["Our DFT code projects the states on free atoms' orbitals, made orthogonal by Löwdin's method, and our own script averages over energy, so counts and shares are approximate.", "A shell's centre is the mean energy of the middle 80% of its filled states, over all its element's atoms, and its marks are the means around their 10% and 90% points. Its count includes its share of the bonds, so a formally empty shell has one too.", "Energies are from the Fermi level, and states are counted down to −12 eV, or −17 for La 5d. A shell may have gaps between its marks, so its centre is a mean and needn't be a level. Weight in a distant band can pull a mark far out, and the centre too.", "Densities of states are of both spins, and are converged to about 5%, except beside narrow peaks and in dips. Those at the Fermi level are averaged over about 0.1 eV, so beside a steep edge they take in its tail.", "The rest of the states lies in shells that aren't named, such as most elements' outer s, or in no orbital, as between the atoms. Most metals' empty p shells aren't projected on, so their neighbours' counts and shares take in part of that weight.", "The d shell of La is wide enough to take in part of the neighbours' states, so its weight in the filled states and at the Fermi level can be too high.", "The f shell of La is empty in the free atom, so its count is mixed in from other states, and its weight in the filled states and at the Fermi level depends much on the projection.", "The remaining notes are on the crystal's structure and ground state.", "r²SCAN puts the magnetic metals Cr, Fe and Co too low in energy beside many of their compounds, so one that has been made can seem unstable, most of all where that element is among its competing phases.", "r²SCAN can give a metal moments that are too large, or that the real one lacks, and can choose the wrong order."], "values": {"filled_shells": {"La 5d": {"electrons_per_atom": 2.5, "centre_eV": -2.92, "lower_mark_eV": -5.3, "upper_mark_eV": -0.9}, "La 4f": {"electrons_per_atom": 0.2, "centre_eV": -1.91, "lower_mark_eV": -3.8, "upper_mark_eV": -0.5}, "Fe 3d": {"electrons_per_atom": 6.6, "centre_eV": -3.28, "lower_mark_eV": -5.1, "upper_mark_eV": -1.0}, "Ni 3d": {"electrons_per_atom": 8.8, "centre_eV": -2.13, "lower_mark_eV": -3.9, "upper_mark_eV": -0.7}}, "states_at_the_fermi_level_per_eV_per_atom": 0.88, "mean_states_per_eV_per_atom_in_ranges_from_the_fermi_level": {"−1.5 to 0 eV": 1.79, "−0.3 to 0 eV": 0.89, "0 to 0.3 eV": 0.95, "0 to 1.5 eV": 0.71}, "shares_at_the_fermi_level_percent": {"Ni 3d": 75, "Fe 3d": 8, "La 5d": 4, "La 4f": 1, "the rest": 12}, "states_at_the_fermi_level_per_eV_per_atom_of_its_element": {"La 5d": 0.35, "La 4f": 0.058, "Fe 3d": 0.65, "Ni 3d": 0.83}}, "structure": {"cell": {"a": 8.356, "c": 12.17}, "sites": [["La", "6c", 0, 0, 0.3448], ["Fe", "6c", 0, 0, 0.0935], ["Ni", "9d", 0.5, 0, 0.5], ["Ni", "18f", 0.2892, 0, 0], ["Ni", "18h", 0.1631, 0.8369, 0.1755]], "relaxed_in": "r²SCAN", "starting_structure": "a calculated one from the Alexandria database"}, "ground_state": {"method": "r²SCAN", "program": "our DFT code", "energy_above_hull_meV_per_atom": 47, "magnetic_order": "ferromagnetic"}, "notes_on_the_results": {"notes": ["Within 1.5 eV of the Fermi level the density of states, per eV and atom and averaged over about 0.1 eV, is highest (2.61) at −1.20 eV. Within 1.5 eV of the Fermi level it is lowest (0.50) at +0.90 eV."]}, "run_times": {"this_property": ["Our DFT code, r²SCAN single point with density of states (19 atoms, 6×6×6 k-mesh, 11×11×11 k-mesh for the density of states, spin-polarised): 71 s on 16 vCPUs (AMD EPYC)."]}}